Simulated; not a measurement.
{"material": "amorphous SiO₂/largely crystalline HfO₂ with an oxide layer of 50% Be and 50% Ce", "family": "dipole layers between amorphous silica and largely crystalline hafnia", "design": {"dopant": "Be", "codopant": "Ce", "share": 50}, "added_cations_1e14_per_cm2": {"Be": 3.63, "Ce": 3.63}, "method": "Learned potentials made this structure. NEP89 quenched the two films, and PET-MAD relaxed them, and then, with every mass set to 25 u, melted the middle of the stack at 5000 K, held it at 3200 K for 4.5 ps, cooled it to 1400 K in 9 ps and then to 100 K, and relaxed it. r²SCAN at 500 eV (PAW, Γ point, dipole correction) then relaxed it for up to 12 steps, towards 0.12 eV/Å. Atoms tagged 0 stayed where the potentials put them, and those tagged 2 moved as one body. The undoped stacks' and crystalline oxides' values were calculated beforehand in the DFT code, with the same PAW files. A threshold shift is the vacuum step of a blank, which is the same stack with a layer of HfO₂, less this stack's.", "check_against_measurements": "This method missed its check: for six elements, differences between mean shifts were 0.32 V off, where 0.25 was allowed and predicting no change gives 0.44. That supports a large change's direction, and not its size. The other quantities are unchecked. No measured shift was compared for Be. No measured shift was compared for Ce.", "limits": "There is no silicon channel, gate metal or fixed charge, and the layer was put at the interface by hand. The potentials have no explicit long-range electrostatics. PET-MAD's energies favour large dipoles more than r²SCAN's do, so it probably exaggerates differences between layers. The slab's free faces can set its gap. The melt's height is fixed by an assumed volume for each oxide, which the added thickness mostly repeats.", "note": "This is one small glass. Its step scatters from glass to glass by 0.6 to 1.2 V, depending on the layer, so only the mean of many is a prediction. A state's shares are as the DFT code divides it among the atoms, and another division would give other shares.", "zero_of_the_shifts": "The blank only adds HfO₂ to HfO₂, which should shift nothing, yet its vacuum step lies 0.26 ± 0.05 V from that of the stack with no layer, for an unknown cause. So the zero of these shifts is unsure by about that much, and those from the blank were mostly more negative than the measured ones.", "threshold_shift_of_all_cells_V": {"mean": -0.338, "standard_error": 0.061, "cells": 125, "mean_from_the_stack_with_no_layer": -0.088}, "r2SCAN": {"vacuum_step_hafnia_less_silica_eV": -1.305, "slab_gap_eV": 1.305, "highest_filled_state_shares": {"O": 0.93, "Si": 0.01, "Hf": 0.01, "Ce": 0.02, "Be": 0.02}, "lowest_empty_state_shares": {"O": 0.04, "Si": 0.0, "Hf": 0.0, "Ce": 0.96, "Be": 0.0}, "threshold_shift_V": -0.06, "largest_force_left_eV_per_angstrom": 0.105, "dopants": {"Be": {"effective_coordination_number": 3.15, "oxygen_bond_angstrom": 1.555, "share_of_its_oxygens_on_Si": 0.4, "share_of_its_oxygens_on_Hf": 0.3}, "Ce": {"effective_coordination_number": 4.84, "oxygen_bond_angstrom": 2.211, "share_of_its_oxygens_on_Si": 0.5, "share_of_its_oxygens_on_Hf": 0.61}}, "Si_O_Si_bridges": 40, "oxygens_on_one_Si": 16, "O_O_bonds": 0}, "structure_from_the_learned_potentials": {"cell_angstrom": [10.5, 10.5, 29.0], "elements": "O O O O O Si Si O Si Si Si Si O O O O O O Si O O O Si O Si Si O Si Si O O O O O O Si O O O O Si O O O O Si Si Si O O O Si Si Si O O O O O O O Si O O O Si O O Si Si O O Hf O O O Hf Hf O O O O Hf O O Hf O O Hf O Hf O O O Hf O O O O O Hf Hf O O O O O O O Hf O O O O O O O Hf Hf Hf Hf O O O O O Hf O O Hf Hf O O Hf Hf O O Hf Hf O Hf Hf O O O Ce O Be O O O O Ce Ce O O O O Ce Be Be Be O O", "tags": "00011101110100101100001110110011101000110001010010101100001001111000111112211211212111211122221112222112222221121112112221112222221211211211122111111111111111111111", "positions_angstrom": [[0.65, 7.372, 8.856], [7.923, 1.244, 9.084], [8.606, 9.774, 6.071], [7.825, 8.398, 12.715], [1.623, 0.452, 14.848], [6.895, 5.482, 9.935], [7.054, 9.508, 6.514], [5.09, 0.737, 12.796], [8.325, 2.84, 9.418], [8.353, 7.196, 11.834], [3.577, 5.791, 7.446], [0.367, 0.661, 15.872], [9.646, 9.429, 8.379], [1.666, 3.479, 5.519], [0.649, 8.292, 15.529], [0.365, 2.667, 7.617], [4.183, 7.118, 10.816], [3.507, 4.907, 11.558], [6.63, 6.561, 7.249], [2.725, 1.775, 7.141], [2.504, 6.864, 6.847], [7.392, 6.573, 8.694], [2.841, 3.478, 11.948], [3.853, 2.387, 11.303], [6.606, 4.424, 14.687], [6.426, 0.661, 8.822], [5.499, 0.574, 10.153], [0.169, 2.662, 11.346], [10.016, 9.482, 6.811], [9.395, 3.806, 5.747], [9.786, 2.647, 10.016], [9.126, 7.765, 10.518], [6.492, 9.663, 14.732], [0.58, 0.2, 6.628], [0.229, 2.304, 16.078], [1.262, 1.297, 7.631], [8.175, 3.65, 8.06], [7.003, 2.709, 5.82], [7.597, 4.025, 10.318], [2.613, 3.264, 13.547], [0.353, 3.848, 6.471], [1.536, 0.612, 9.059], [5.041, 6.431, 7.538], [5.356, 5.033, 9.704], [3.737, 4.37, 6.7], [3.337, 6.604, 16.71], [5.783, 1.675, 6.13], [3.136, 2.977, 6.135], [8.059, 4.158, 14.068], [4.432, 2.27, 5.402], [3.052, 10.434, 11.174], [7.929, 3.869, 6.473], [3.925, 5.688, 10.156], [1.534, 0.134, 10.604], [6.676, 9.743, 8.087], [6.801, 7.912, 6.344], [5.627, 1.62, 7.764], [6.175, 0.134, 5.688], [4.558, 6.04, 17.592], [0.434, 5.36, 7.087], [0.163, 8.031, 6.394], [10.233, 8.472, 9.602], [0.715, 9.251, 10.643], [7.016, 6.38, 11.285], [2.868, 5.549, 15.574], [0.928, 6.899, 7.3], [2.892, 5.455, 8.878], [7.207, 5.324, 6.362], [4.414, 0.86, 11.328], [9.434, 4.642, 13.382], [1.482, 3.554, 11.089], [0.1, 4.856, 14.457], [10.26, 2.808, 18.13], [1.566, 0.188, 21.585], [10.31, 8.294, 23.595], [5.488, 3.648, 18.688], [5.329, 9.472, 16.529], [3.313, 1.605, 22.068], [3.203, 2.918, 16.281], [10.236, 1.236, 19.884], [6.815, 0.235, 23.54], [8.766, 6.71, 17.934], [10.311, 6.853, 22.071], [9.589, 10.367, 15.294], [6.857, 10.081, 17.875], [8.816, 5.405, 19.444], [5.062, 7.968, 21.781], [4.425, 9.17, 18.337], [1.534, 0.34, 19.38], [1.677, 2.139, 18.4], [5.063, 9.441, 23.17], [8.574, 5.44, 21.585], [3.313, 0.236, 23.541], [8.56, 7.966, 21.783], [3.627, 2.6, 18.244], [3.466, 1.102, 19.818], [0.734, 1.155, 11.59], [6.809, 8.294, 23.598], [5.062, 2.719, 21.778], [6.814, 5.484, 23.54], [5.063, 4.191, 23.168], [1.587, 5.406, 19.383], [3.274, 6.567, 20.034], [10.316, 5.485, 23.545], [3.313, 5.486, 23.543], [3.314, 8.296, 23.596], [8.574, 0.188, 21.585], [1.565, 5.438, 21.586], [10.315, 0.234, 23.543], [7.347, 8.062, 18.532], [10.42, 4.1, 19.724], [8.563, 2.717, 21.783], [10.456, 6.645, 19.892], [1.489, 8.924, 19.261], [4.517, 8.727, 13.281], [1.562, 7.966, 21.784], [6.809, 6.395, 19.78], [1.515, 4.071, 15.546], [3.311, 6.856, 22.07], [6.81, 6.855, 22.071], [1.563, 9.441, 23.17], [2.051, 6.711, 17.747], [0.867, 4.471, 17.42], [3.172, 4.134, 19.46], [5.068, 0.192, 21.585], [10.315, 3.044, 23.592], [8.563, 9.44, 23.17], [6.811, 3.045, 23.594], [1.566, 2.716, 21.781], [1.565, 4.19, 23.17], [8.39, 0.253, 19.452], [3.315, 3.044, 23.594], [6.825, 9.262, 20.146], [4.855, 5.452, 19.436], [6.812, 1.607, 22.069], [9.124, 9.055, 18.819], [8.315, 3.935, 18.188], [8.566, 4.19, 23.17], [5.31, 10.462, 19.453], [6.79, 1.516, 19.854], [6.872, 2.53, 17.736], [10.314, 1.603, 22.068], [5.064, 5.441, 21.584], [5.099, 1.284, 17.608], [9.822, 3.305, 12.528], [4.505, 6.69, 12.964], [4.242, 0.068, 15.123], [7.287, 7.103, 15.679], [5.343, 4.029, 13.729], [3.725, 8.027, 15.981], [8.465, 7.954, 15.16], [6.418, 3.268, 15.888], [4.4, 2.208, 14.631], [0.328, 8.134, 17.767], [6.441, 7.777, 16.793], [9.252, 6.017, 12.525], [8.648, 1.501, 17.846], [0.719, 0.006, 17.381], [2.411, 9.016, 14.304], [7.639, 8.841, 14.152], [9.711, 8.839, 15.207], [5.294, 9.993, 13.788], [6.47, 6.013, 14.932], [2.547, 7.151, 13.351]]}, "structure_after_r2SCAN": {"cell_angstrom": [10.5, 10.5, 29.0], "elements": "O O O O O Si Si O Si Si Si Si O O O O O O Si O O O Si O Si Si O Si Si O O O O O O Si O O O O Si O O O O Si Si Si O O O Si Si Si O O O O O O O Si O O O Si O O Si Si O O Hf O O O Hf Hf O O O O Hf O O Hf O O Hf O Hf O O O Hf O O O O O Hf Hf O O O O O O O Hf O O O O O O O Hf Hf Hf Hf O O O O O Hf O O Hf Hf O O Hf Hf O O Hf Hf O Hf Hf O O O Ce O Be O O O O Ce Ce O O O O Ce Be Be Be O O", "tags": "00011101110100101100001110110011101000110001010010101100001001111000111112211211212111211122221112222112222221121112112221112222221211211211122111111111111111111111", "positions_angstrom": [[0.65, 7.372, 8.856], [7.923, 1.244, 9.084], [8.606, 9.774, 6.071], [7.701, 8.37, 12.641], [1.826, 0.658, 14.659], [6.908, 5.451, 9.909], [7.054, 9.508, 6.514], [5.146, 0.941, 12.723], [8.341, 2.836, 9.416], [8.347, 7.206, 11.784], [3.577, 5.791, 7.446], [0.641, 0.904, 15.758], [9.646, 9.429, 8.379], [1.666, 3.479, 5.519], [0.833, 8.535, 15.408], [0.365, 2.667, 7.617], [4.288, 7.183, 10.67], [3.558, 5.018, 11.54], [6.63, 6.561, 7.249], [2.725, 1.775, 7.141], [2.504, 6.864, 6.847], [7.392, 6.573, 8.694], [2.92, 3.574, 11.905], [3.856, 2.483, 11.148], [6.833, 4.667, 14.669], [6.426, 0.661, 8.822], [5.484, 0.568, 10.134], [0.187, 2.719, 11.345], [10.016, 9.482, 6.811], [9.395, 3.806, 5.747], [9.811, 2.682, 10.009], [9.111, 7.813, 10.491], [6.684, 9.926, 14.594], [0.58, 0.2, 6.628], [0.535, 2.547, 15.973], [1.262, 1.297, 7.631], [8.175, 3.65, 8.06], [7.003, 2.709, 5.82], [7.601, 4.001, 10.321], [2.858, 3.374, 13.517], [0.353, 3.848, 6.471], [1.536, 0.612, 9.059], [5.041, 6.431, 7.538], [5.371, 5.004, 9.675], [3.737, 4.37, 6.7], [3.636, 6.822, 16.581], [5.783, 1.675, 6.13], [3.136, 2.977, 6.135], [8.357, 4.37, 14.264], [4.432, 2.27, 5.402], [3.051, 10.515, 11.205], [7.929, 3.869, 6.473], [3.965, 5.722, 10.109], [1.528, 0.17, 10.61], [6.676, 9.743, 8.087], [6.801, 7.912, 6.344], [5.627, 1.62, 7.764], [6.175, 0.134, 5.688], [4.859, 6.252, 17.456], [0.434, 5.36, 7.087], [0.163, 8.031, 6.394], [10.249, 8.489, 9.596], [0.726, 9.275, 10.643], [7.03, 6.342, 11.265], [3.17, 5.777, 15.434], [0.928, 6.899, 7.3], [2.892, 5.455, 8.878], [7.207, 5.324, 6.362], [4.411, 0.964, 11.28], [9.627, 4.762, 13.355], [1.502, 3.627, 11.144], [0.432, 5.023, 14.243], [10.574, 3.078, 18.024], [1.906, 0.482, 21.464], [10.65, 8.588, 23.474], [5.805, 3.919, 18.665], [5.564, 9.72, 16.441], [3.653, 1.899, 21.948], [3.485, 3.167, 16.192], [10.569, 1.499, 19.763], [7.155, 0.529, 23.419], [9.076, 6.98, 17.791], [10.651, 7.148, 21.951], [9.816, 10.637, 15.257], [7.115, 10.345, 17.753], [9.137, 5.69, 19.321], [5.402, 8.262, 21.661], [4.64, 9.507, 18.238], [1.872, 0.607, 19.266], [1.992, 2.42, 18.304], [5.403, 9.735, 23.049], [8.914, 5.734, 21.465], [3.652, 0.53, 23.42], [8.899, 8.26, 21.663], [3.936, 2.89, 18.16], [3.799, 1.409, 19.718], [0.728, 1.201, 11.581], [7.149, 8.588, 23.477], [5.402, 3.014, 21.657], [7.154, 5.778, 23.42], [5.403, 4.485, 23.048], [1.908, 5.693, 19.278], [3.61, 6.869, 19.905], [10.655, 5.779, 23.424], [3.653, 5.78, 23.422], [3.653, 8.59, 23.475], [8.914, 0.482, 21.465], [1.905, 5.732, 21.465], [10.655, 0.528, 23.422], [7.664, 8.342, 18.4], [10.739, 4.383, 19.606], [8.903, 3.011, 21.662], [10.771, 6.933, 19.761], [1.789, 9.196, 19.154], [4.701, 8.931, 13.197], [1.902, 8.26, 21.664], [7.141, 6.687, 19.66], [1.805, 4.296, 15.433], [3.651, 7.15, 21.95], [7.15, 7.149, 21.951], [1.903, 9.735, 23.05], [2.361, 6.957, 17.624], [1.146, 4.745, 17.282], [3.483, 4.435, 19.356], [5.407, 0.486, 21.464], [10.655, 3.338, 23.472], [8.903, 9.734, 23.05], [7.151, 3.339, 23.473], [1.906, 3.011, 21.66], [1.905, 4.484, 23.049], [8.724, 0.522, 19.341], [3.655, 3.338, 23.474], [7.162, 9.539, 20.017], [5.179, 5.743, 19.325], [7.152, 1.901, 21.949], [9.42, 9.354, 18.616], [8.616, 4.216, 18.086], [8.906, 4.484, 23.049], [5.622, 10.742, 19.343], [7.12, 1.792, 19.729], [7.174, 2.813, 17.693], [10.654, 1.898, 21.948], [5.404, 5.735, 21.463], [5.4, 1.582, 17.508], [9.827, 3.375, 12.514], [4.721, 6.898, 12.81], [4.444, 0.307, 15.066], [7.524, 7.346, 15.582], [5.649, 4.222, 13.63], [3.983, 8.264, 15.878], [8.667, 8.22, 15.006], [6.562, 3.546, 15.871], [4.698, 2.427, 14.589], [0.642, 8.397, 17.641], [6.698, 8.039, 16.697], [9.319, 6.089, 12.461], [8.956, 1.776, 17.744], [1.071, 0.268, 17.249], [2.611, 9.209, 14.192], [7.747, 9.007, 14.013], [9.892, 9.122, 15.119], [5.431, 10.214, 13.723], [6.688, 6.258, 14.861], [2.764, 7.351, 13.22]]}, "run_times": ["melt and quench of 2 cells with the learned potential PET-MAD, 64 runs (164 atoms): 2,115 to 5,025 s each on 4 vCPUs (AMD EPYC, Intel Xeon).", "r²SCAN relaxation, 128 runs (164 atoms): 393 to 2,494 s each on 16 vCPUs (AMD EPYC, Intel Xeon).", "HSE06 single point, 4 runs (164 atoms): 397 to 763 s each on 16 vCPUs (AMD EPYC)."]}